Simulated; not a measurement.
{"fragment": "cyclo[CCCH(O)CHCH]", "formula": "C5H3O", "face": "Mo(321)", "about": "Part of a network of reactions for the thermal atomic layer deposition of Mo on itself. The slab was cut from the crystal at rev-vdW-DF2's lattice (a = 3.149 Å), and is 8.2 Å thick, with its lowest 45% of atoms held. It has narrow (110) terraces, between close-packed steps. In rev-vdW-DF2's tests of this slab with Cl, CO and an adatom, a finer k-mesh than the energies' moved an energy of adsorption by up to 0.02 eV (0.9%), a wider cell (where the site was the same) by 0.010 eV (0.5%), and more held layers by 0.007 eV (0.4%), where the percentages are of those energies' mean size.", "method": "Plane-wave PAW DFT. rev-vdW-DF2 made the structures and vibrations, from starts that learned potentials proposed, and r²SCAN+rVV10, optB88-vdW and RPBE are single points on those structures. optB88-vdW is close kin to rev-vdW-DF2, so their agreement shows little, and RPBE has no dispersion, so it binds large fragments too weakly. A star marks what is adsorbed. Each fragment is alone in its cell on a clean face, where a film that grows is crowded and rough. Energies are electronic, with no zero-point energy unless they say so. The slab is Mo66, with its lowest 30 atoms held, in a cell of 1.11 nm² by 25 Å, with a dipole correction. Its k-mesh is 2×2 shifted for structures and 3×3 for energies, which are extrapolated from a Gaussian smearing of 0.2 eV. Each energy had a search for lower electronic states. rev-vdW-DF2's also tested for a magnet, and the other methods have spin only where it found one. Free molecules and solids were relaxed in rev-vdW-DF2 too, in cells and meshes of their own, and each method has one cutoff for them and the slab. Atoms count as bonded within 1.22 times the sum of their covalent radii plus 0.1 Å, and hollows of different stacking aren't told apart. Wavenumbers are with the slab held still, so by the reduced mass the stretch of a bond to one of its atoms is too low, by up to about half where that atom is much the lighter.", "search": "The learned potential PET-MAD relaxed 112 starts, which were made by docking it at random sites. It then tried 96 changes to the lowest. Another learned potential relaxed 144 more starts. DFT relaxed 4 of the proposed structures.", "known_errors": ["Against 9 binding energies of H, O and small molecules on Ru, Rh and Ir, derived from measurements, the mean absolute error was 0.33 eV (29% of the mean size) in rev-vdW-DF2, 0.49 (43%) in r²SCAN+rVV10, 0.33 (29%) in optB88-vdW and 0.29 (25%) in RPBE. In rev-vdW-DF2, all of them were too strong. RPBE's error is mostly that of NH₃ and two alkanes, which it binds too weakly or not at all. In rev-vdW-DF2, 7 differences between them of over 0.2 eV (0.61 on average) were 25% off, and 100% had the right sign. So rev-vdW-DF2 missed our pass mark (0.2 eV and 25%, with differences under 50% off and 85% right in sign). Trends between faces are barely tested. No measured case had a halogen, a precursor or a large ligand, or was on Mo or a compound.", "A random 75 early fragments were searched again, about three times as hard and from another seed. In rev-vdW-DF2 that found a state over 0.1 eV lower (3% of a mean formation energy) in 6 of them, by at most 0.8 eV. The larger ones among them had had about 50 to 65 starts on PET-MAD, where later ones have 112."], "first_starts_that_became_something_else_on_PET-MAD": {"cyclo[C(O)CCCHCH]* + H*": 10, "CHCHCCCHO*": 4, "CHCHCCCO* + H*": 3, "CCCHCHCHO*": 3, "others": 11}, "formation_energy_eV": {"reaction": "H2O(g) + 5 CH4(g) → cyclo[CCCH(O)CHCH]* + 9.5 H2(g)", "rev-vdW-DF2": 3.73, "r²SCAN+rVV10": 4.3, "optB88-vdW": 3.85, "RPBE": 5.9, "range": "2.17 eV, 49% of their mean size (0.57 eV without RPBE)", "signs": "agree"}, "in_rev-vdW-DF2": {"bonded": "O to 2 Mo; C to 1 Mo (×2); C to 4 Mo; C to 3 Mo; C to 2 Mo", "bonds_to_the_slab_Å": {"O1–Mo(s)": [2.1, 2.11], "C2–Mo(s)": [2.4], "C4–Mo(s)": [2.19, 2.23, 2.47, 2.62], "C5–Mo(s)": [2.21, 2.22, 2.5], "C6–Mo(s)": [2.28], "C8–Mo(s)": [2.42, 2.43]}, "own_bonds_Å": {"O1–C2": 1.46, "C2–H3": 1.11, "C2–C4": 1.56, "C4–C5": 1.49, "C5–C6": 1.49, "C6–H7": 1.09, "C2–C8": 1.55, "C6–C8": 1.47, "C8–H9": 1.09}, "bader_charge_e": -2.19, "bader_charges_e": {"O1": -1.08, "C2": 0.42, "H3": 0.06, "C4": -0.63, "C5": -0.54, "C6": -0.2, "H7": 0.05, "C8": -0.31, "H9": 0.04}, "work_function_eV": {"clean": 4.45, "with_it": 4.22}, "d_band_centre_of_the_bonded_atoms_when_clean_eV": -0.19, "largest_move_of_a_slab_atom_Å": 0.24, "wavenumbers_cm-1": "185 211 220 269 324 389 405 464 537 555 644 691 717 859 875 881 896 958 987 1030 1070 1214 1224 1227 2862 3040 3060", "poses_and_their_eV_above_it_on_the_structures_mesh": [["O to 2 Mo; C to 1 Mo (×2); C to 4 Mo; C to 3 Mo; C to 2 Mo", 0.0], ["O to 2 Mo; C to 1 Mo; C to 4 Mo; C to 3 Mo", 0.28], ["O to 3 Mo; C to 1 Mo (×2); C to 3 Mo; C to 4 Mo; C to 2 Mo", 0.35]], "structure_Å": "O1 0.00 0.00 1.48; C2 -0.10 1.44 1.63; H3 0.58 1.74 2.45; C4 0.18 2.28 0.35; C5 -0.56 3.56 0.52; C6 -1.63 3.28 1.52; H7 -2.09 4.06 2.13; C8 -1.56 1.87 1.92; H9 -1.99 1.55 2.88; Mo(s) -1.53 0.32 0.06; Mo(s) 0.70 -1.40 0.07; Mo(s) -1.32 2.99 -1.49; Mo(s) 0.72 1.16 -1.50; Mo(s) 1.64 3.57 -0.65; Mo(s) -0.34 5.42 -0.66; Mo(s) -3.20 2.29 0.19"}, "run_times": ["a search for a fragment's poses with the learned potential PET-MAD (75 atoms): 463 s on 16 vCPUs (AMD EPYC).", "relaxations with a learned potential, and not DFT (75 atoms): 42 s on one shared H100.", "rev-vdW-DF2 relaxation of a slab, 5 runs (66 to 75 atoms): 29 to 306 s each on 16 vCPUs (AMD EPYC, Intel Xeon).", "rev-vdW-DF2 single point on a slab, with a search for lower electronic states, 3 runs (66 to 75 atoms): 16 to 330 s each on 16 vCPUs (AMD EPYC).", "r²SCAN+rVV10 single point on a slab, with a search for lower electronic states, 2 runs (66 to 75 atoms): 117 to 243 s each on 16 vCPUs (AMD EPYC, Intel Xeon).", "optB88-vdW single point on a slab, with a search for lower electronic states, 2 runs (66 to 75 atoms): 36 to 144 s each on 16 vCPUs (AMD EPYC, Intel Xeon).", "RPBE single point on a slab, with a search for lower electronic states, 2 runs (66 to 75 atoms): 34 to 53 s each on 16 vCPUs (AMD EPYC).", "rev-vdW-DF2 force constants of an adsorbate by finite differences in the DFT code, 2 runs (75 atoms): 461 to 1,066 s each on 16 vCPUs (Intel Xeon)."]}